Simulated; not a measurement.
{"formula": "LuTaO4", "space_group": "P2/c", "property": "lattice thermal conductivity", "of": {"temperature_K": 300}, "method": {"name": "the phonons' Boltzmann equation with three-phonon, four-phonon and isotope scattering, and wave-like tunnelling between branches, on forces from r²SCAN", "program": "The DFT code, phono3py 4.13 and FourPhonon 1.3, with our own scripts for the force constants", "known_error": "In our test of r²SCAN near 300 K on 44 crystals that are bonded in three dimensions, it lay typically 13% above single crystals' measured values and 50% above polycrystals', and one in ten was off by a factor of 2."}, "notes": ["The crystal is taken as perfectly ordered, and any mixing of its elements on one kind of site, as in a solid solution, would usually lower the conductivity, and greatly if their masses differ widely.", "The conductivity is a mean over directions, for the perfect lattice as it is at 0 K, whether or not that survives to this temperature.", "The force constants were fitted to the forces in 118 randomly displaced supercells, with Born charges found by perturbation theory with r²SCAN.", "The strongest bonds set the cubic forces' share, which says little of a loosely held atom.", "The carriers' medians are weighted by the heat that each mode carries, and that of the free path needn't be the product of the other two. These medians follow whichever modes still carry the heat, so more scattering can raise them.", "The carriers' speed along a direction is only its part that way, and the figures that name no direction are of the mean.", "Branches are counted from the lowest at each wavevector.", "The phonons' mesh has 729 wavevectors, and a listed mode's share of the heat is that of all its equivalent wavevectors together. The modes nearest Γ also stand for the longer waves that the mesh misses, so their shares, and those of the lowest frequencies, depend on the mesh.", "Tunnelling between branches is in the conductivity, and is left out of the shares of the heat and of the medians. Tunnelling isn't calculated again for any figure in grains, with one isotope or without four-phonon scattering.", "The grains' walls are taken to scatter every phonon.", "Wavevectors q are in the reciprocal axes of the conventional cell.", "The values leave out spin–orbit coupling.", "The remaining notes are on the crystal's structure and ground state.", "In a wide-gap oxide of Ti, V, Nb, Ta, Mo or W, the gap in r²SCAN is typically 0 to 15% below the measured edge of absorption, by our tests.", "With spin–orbit coupling a gap in r²SCAN is usually too narrow, so it needn't be nearer the real one than the gap without."], "structure": {"cell": {"a": 5.054, "b": 5.428, "c": 5.232, "beta": 96.04}, "sites": [["Lu", "2e", 0, 0.2309, 0.25], ["Ta", "2f", 0.5, 0.6967, 0.25], ["O", "4g", 0.2476, 0.0833, 0.595], ["O", "4g", 0.267, 0.4326, -0.0008]], "relaxed_in": "r²SCAN", "starting_structure": "a calculated one from the Materials Project"}, "values": {"conductivity_W_per_m_K": 4.8, "conductivity_by_axis_W_per_m_K": {"a": 5.5, "b": 3.0, "c": 5.8}, "principal_conductivities_W_per_m_K": [3.0, 5.3, 6.0], "isotopically_pure_conductivity_W_per_m_K": 4.8, "conductivity_in_100_nm_grains_W_per_m_K": 3.7, "lattice_thermal_diffusivity_mm2_per_s": 1.8, "isochoric_heat_capacity_MJ_per_m3_K": 2.65, "heat_carriers": {"median_free_path_nm": 12, "median_speed_km_per_s": 2.5, "median_lifetime_ps": 5.6, "percent_of_heat_capacity_that_carries_half_the_heat": 2.2}, "heat_carriers_along_the_best_direction": {"median_speed_km_per_s": 1.9, "median_lifetime_ps": 5.9, "percent_of_heat_capacity_that_carries_half_the_heat": 1.4}, "heat_carriers_along_the_worst_direction": {"median_speed_km_per_s": 1.5, "median_lifetime_ps": 4.9, "percent_of_heat_capacity_that_carries_half_the_heat": 1.6}, "frequency_below_which_heat_is_carried_cm-1": {"50%": 70, "90%": 353}, "percent_of_heat_by_frequency_cm-1": {"0 to 100": 65, "100 to 200": 17, "200 to 300": 6, "300 to 400": 4, "400 to 500": 3, "500 to 600": 2, "over 600": 3}, "percent_of_heat_by_branch": {"1": 15, "2": 29, "3": 20, "4": 2, "5": 3, "6": 3, "7 to 36": 28}, "modes_that_carry_the_most_heat": [{"branch": 3, "at": "q = (1/9, 0, 0)", "equivalent_wavevectors": 2, "frequency_cm-1": 43, "speed_km_per_s": 5.7, "lifetime_ps": 37, "percent_of_heat": 4.2}, {"branch": 3, "at": "q = (0, 0, 1/9)", "equivalent_wavevectors": 2, "frequency_cm-1": 42, "speed_km_per_s": 5.7, "lifetime_ps": 32, "percent_of_heat": 3.4}, {"branch": 2, "at": "q = (1/9, 0, 1/9)", "equivalent_wavevectors": 2, "frequency_cm-1": 34, "speed_km_per_s": 3.0, "lifetime_ps": 74, "percent_of_heat": 1.9}, {"branch": 3, "at": "q = (1/9, 0, −1/9)", "equivalent_wavevectors": 2, "frequency_cm-1": 51, "speed_km_per_s": 5.0, "lifetime_ps": 23, "percent_of_heat": 1.8}, {"branch": 2, "at": "q = (0, 0, 1/9)", "equivalent_wavevectors": 2, "frequency_cm-1": 20, "speed_km_per_s": 2.7, "lifetime_ps": 63, "percent_of_heat": 1.6}, {"branch": 2, "at": "q = (0, 1/9, 0)", "equivalent_wavevectors": 2, "frequency_cm-1": 20, "speed_km_per_s": 2.9, "lifetime_ps": 51, "percent_of_heat": 1.4}, {"branch": 2, "at": "q = (0, 1/9, 1/9)", "equivalent_wavevectors": 4, "frequency_cm-1": 30, "speed_km_per_s": 3.0, "lifetime_ps": 26, "percent_of_heat": 1.3}, {"branch": 3, "at": "q = (1/9, 1/9, 0)", "equivalent_wavevectors": 4, "frequency_cm-1": 49, "speed_km_per_s": 4.9, "lifetime_ps": 8.9, "percent_of_heat": 1.2}], "heat_capacity_weighted_anharmonic_linewidth_percent_of_frequency": 2.3, "cubic_forces_at_classical_thermal_displacements_percent_of_harmonic": 14, "four_phonon_percent_of_heat_carrying_phonons_scattering": 8, "tunnelling_percent_of_conductivity": 7}, "ground_state": {"method": "r²SCAN", "program": "dft", "energy_above_hull_meV_per_atom": 0, "magnetic_order": "none"}, "notes_on_the_results": {"notes": ["The direction of the lowest principal value lies along b.", "The conductivity would be 9% higher without four-phonon scattering, and 1% lower in the relaxation-time approximation.", "Our own correction for the longest sound waves, which phono3py's mesh samples poorly, gives 10% of the conductivity.", "A separate calculation of its harmonic spectrum, by frozen waves, found no imaginary mode at its own wavevectors."]}, "run_times": {"this_property": ["Drawing of randomly displaced supercells: 2 s on 4 vCPUs (Intel Xeon).", "r²SCAN single point, 32 runs: from 10 s (48 atoms, 12 k-points) to 36 s (60 atoms, 9 k-points) on 16 vCPUs, summing to 8.6 min.", "r²SCAN single point, 90 runs: from 13 s (36 atoms, 2×2×2 k-mesh) to 91 s (60 atoms, 6 k-points) on 4 vCPUs, summing to 51 min.", "r²SCAN DFPT permittivity and Born charges with their ground state (12 atoms, 72 k-points, 288-point k-mesh for the field's response in a reduced basis): 66 s on 16 vCPUs (AMD EPYC).", "phono3py and FourPhonon, phonon Boltzmann transport with three-phonon scattering and randomly sampled four-phonon processes, after a fit of force constants to given forces (12 atoms, 729 three-phonon q-points): 7.2 min on 16 vCPUs (AMD EPYC).", "Together these used 7.9 vCPU-hours."]}}